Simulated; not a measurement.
{"formula": "LaRh4Ge6", "space_group": "I-42m", "property": "relaxed structure and formation energy", "method": {"name": "r²SCAN", "program": "dft", "known_error": "On alloys and other crystals with few anions or none in our tests, it missed measured formation enthalpies by 0.05 eV per atom and volumes by 1.5% on average. Its competing phases and elements may have used any of our builds. Put on one zero, their energies agreed within 0.13 meV per atom in nine of ten, but about one magnetic run in fifty ended in another state."}, "notes": ["A learned potential took the relaxation's first steps, and DFT finished it. No distortion of lower symmetry was looked for, except any that an order of spins or orbitals brings, so the crystal may be unstable against one.", "The hull is built from a list of measured and predicted phases of these elements, in the same method. Most of those were relaxed by a learned potential and then loosely by DFT, which in a few left the potential's cell as it was.", "In our tests the cohesive energies of 22 transition metals missed by 0.4 eV per atom on average, and a compound carries its elements' errors in proportion.", "The states at the Fermi level are averaged over about 0.1 eV.", "A label such as Ge1 counts that element's sites, in the structure's order.", "The formation energy is relative to double hcp La, fcc Rh and diamond Ge.", "Our list of phases has no other structure of this formula, so none was compared."], "structure": {"cell": {"a": 6.638, "c": 8.938}, "sites": [["La", "2a", 0, 0, 0], ["Rh", "8i", 0.1768, 0.1768, 0.4071], ["Ge", "4c", 0, 0.5, 0], ["Ge", "8i", 0.1767, 0.1767, 0.6899]], "relaxed_in": "r²SCAN", "before_relaxation": {"source": "a calculated one from the Open Quantum Materials Database", "space_group": "I-42m", "cell": {"a": 6.687, "c": 9.023}, "sites": [["La", "2a", 0, 0, 0], ["Rh", "8i", 0.1778, 0.1778, 0.4086], ["Ge", "4c", 0, 0.5, 0], ["Ge", "8i", 0.1759, 0.1759, 0.6914]]}}, "values": {"formation_energy_eV_per_atom": -0.624, "energy_above_hull_meV_per_atom": 44, "cohesive_energy_eV_per_atom": 5.08, "band_gap_eV": 0.0, "states_at_fermi_level_per_eV_per_atom": 0.31, "unenhanced_sommerfeld_coefficient_mJ_per_K2_per_mol_of_atoms": 0.74, "density_g_per_cm3": 8.32, "volume_Å3_per_atom": 17.9, "magnetic_order": "none", "dimensions_of_bonding": 3, "is_polar": false, "nearest_neighbours_Å": {"Rh–Ge": 2.38, "La–Rh": 3.15}, "neighbours": {"La": "4 Rh at 3.15 Å and 12 Ge (4 at 3.23, 4 at 3.32 and 4 at 3.48 Å)", "Rh": "6 Ge at 2.38 to 2.58 Å, 2 Rh at 2.88 Å and 1 La at 3.15 Å", "Ge1": "4 Rh at 2.58 Å, 4 Ge at 2.98 Å and 2 La at 3.32 Å", "Ge2": "4 Rh (1 at 2.38, 2 at 2.50 and 1 at 2.53 Å), 3 Ge (2 at 2.98 and 1 at 3.32 Å) and 2 La at 3.23 and 3.48 Å"}, "lowest_mixture_of_other_formulas": [{"formula": "RhGe", "space_group": "Pnma", "share_of_atoms": 0.545, "formation_energy_eV_per_atom": -0.558, "structure_is_from": "the Materials Project"}, {"formula": "LaRhGe3", "space_group": "I4mm", "share_of_atoms": 0.455, "formation_energy_eV_per_atom": -0.799, "structure_is_from": "the Materials Project"}], "energy_above_that_mixture_meV_per_atom": 44}, "notes_on_the_results": {"notes": ["The relaxed crystal is itself among the listed phases, one from OQMD.", "No lower state came from starting with parallel spins."]}, "run_times": {"relaxation_and_ground_state": ["The learned potential PET-MAD, first guess at the structure, which DFT may not use (11 atoms): 9 s on 4 vCPUs (AMD EPYC).", "r²SCAN single point, 4 runs (11 atoms): from 21 s (75 k-points, spin-polarised) to 61 s (432 k-points) on 4 vCPUs, summing to 2.1 min.", "r²SCAN single point (11 atoms, 192 k-points, spin-polarised, light settings): 3 s on one H100 GPU.", "r²SCAN relaxation (11 atoms, 192 k-points, 4 steps): 31 s on 4 vCPUs (Intel Xeon 6975P-C).", "r²SCAN single point with band energies (11 atoms, 6×6×6 k-mesh, bands at 106 k-points): 28 s on 4 vCPUs (Intel Xeon 6975P-C).", "Together these used 13 vCPU-minutes and 3 s of an H100."]}}